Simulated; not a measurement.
{"formula": "MgPd6Ag3", "space_group": "P2_1/m", "property": "electric field gradients and quadrupole couplings", "method": {"name": "r²SCAN", "program": "our DFT code", "known_error": "In our tests on 74 crystals, 83 quadrupole couplings of various elements lay typically 10% from the measured ones, and within 25% four times in five, though small ones can be far off."}, "notes": ["The gradients are for atoms at rest. Vzz is the tensor's principal value of largest size. A coupling is the size of eQVzz/h, for the isotope's tabulated quadrupole moment Q (Stone, IAEA, INDC(NDS)-0833, 2021). A site's number counts its element's sites in the structure's order."], "caution": "Some of these results are doubtful; see the notes after them.", "structure": {"cell": {"a": 8.833, "b": 3.994, "c": 8.899, "beta": 90.67}, "sites": [["Mg", "2e", 0.0579, 0.25, 0.386], ["Pd", "2e", 0.1384, 0.25, 0.6908], ["Pd", "2e", 0.349, 0.25, 0.2978], ["Pd", "2e", 0.5496, 0.25, 0.9], ["Pd", "2e", 0.7619, 0.25, 0.5049], ["Pd", "2e", 0.848, 0.25, 0.8034], ["Pd", "2e", 0.9534, 0.25, 0.1013], ["Ag", "2e", 0.2491, 0.25, 0.9978], ["Ag", "2e", 0.4468, 0.25, 0.5978], ["Ag", "2e", 0.6544, 0.25, 0.2035]], "relaxed_in": "r²SCAN", "starting_structure": "a calculated one from the Alexandria database"}, "values": {"sites": {"Mg": {"Vzz_1e21_V_per_m2": 0.29, "asymmetry": 1.0, "isotope": "25Mg", "quadrupole_coupling_size_MHz": 1.41, "highest_NQR_line_MHz": 0.375}, "Pd1": {"Vzz_1e21_V_per_m2": -2.45, "asymmetry": 0.8, "isotope": "105Pd", "quadrupole_coupling_size_MHz": 39.1, "highest_NQR_line_MHz": 10.7}, "Pd2": {"Vzz_1e21_V_per_m2": 2.04, "asymmetry": 0.15, "isotope": "105Pd", "quadrupole_coupling_size_MHz": 32.5, "highest_NQR_line_MHz": 9.72}, "Pd3": {"Vzz_1e21_V_per_m2": -2.28, "asymmetry": 0.03, "isotope": "105Pd", "quadrupole_coupling_size_MHz": 36.3, "highest_NQR_line_MHz": 10.9}, "Pd4": {"Vzz_1e21_V_per_m2": -2.32, "asymmetry": 0.72, "isotope": "105Pd", "quadrupole_coupling_size_MHz": 37.0, "highest_NQR_line_MHz": 10.2}, "Pd5": {"Vzz_1e21_V_per_m2": -2.34, "asymmetry": 0.13, "isotope": "105Pd", "quadrupole_coupling_size_MHz": 37.3, "highest_NQR_line_MHz": 11.2}, "Pd6": {"Vzz_1e21_V_per_m2": 2.16, "asymmetry": 0.45, "isotope": "105Pd", "quadrupole_coupling_size_MHz": 34.5, "highest_NQR_line_MHz": 9.98}, "Ag1": {"Vzz_1e21_V_per_m2": -0.99, "asymmetry": 0.61}, "Ag2": {"Vzz_1e21_V_per_m2": -1.83, "asymmetry": 0.07}, "Ag3": {"Vzz_1e21_V_per_m2": -1.76, "asymmetry": 0.21}}}, "ground_state": {"method": "r²SCAN", "program": "our DFT code", "energy_above_hull_meV_per_atom": 21, "magnetic_order": "none"}, "notes_on_the_results": {"notes": ["The gradient at Pd1, Pd2, Pd3, Pd4, Pd5 and Pd6 is what is left of large parts that cancel. In our repeats of gradients over 0.3 × 10²¹ V/m² that passed our other checks, our DFT code's and VASP's sizes differed by over a quarter at 3 of 36 sites of Pd and 12 of 55 of Pt.", "At Pd1, Pd2, Pd3, Pd4, Pd5, Pd6, Ag1, Ag2 and Ag3, a coarser mesh of k-points may change the gradient by up to a quarter, or by 0.04 × 10²¹ V/m² where it is small.", "Where the asymmetry is near 1, Vzz's sign and axis say little."]}, "run_times": {"this_property": ["Our DFT code, r²SCAN single point with electric field gradients, 2 runs (20 atoms): 54 s (300 k-points) and 97 s (550 k-points) on 16 vCPUs (Intel Xeon)."]}}